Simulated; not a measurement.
{"formula": "Ca5Pd", "space_group": "Pmma", "property": "plasma frequency and Fermi velocity", "method": {"name": "r²SCAN", "program": "The DFT code and BoltzTraP2 26.3.1", "known_error": "In our tests on 28 metals, its plasma frequencies missed the measured ones by 13% in the median and were mostly too high, most of all in the magnets Fe and FeSn, at 1.7 and 2.6 times the measured."}, "notes": ["BoltzTraP2 interpolated the bands from 1526 irreducible k-points. The sums over the Fermi surface are at 300 K, without spin–orbit coupling. The plasma frequency is Drude's, unscreened. All electrons are taken to have one mean free path λ, which isn't calculated. Correlations that make electrons heavier are left out."], "caution": "The crystal's structure or ground state is in some doubt; see the notes after the results.", "values": {"plasma_frequency_eV": 2.7, "rms_fermi_velocity_1e5_m_per_s": 3.54, "resistivity_times_mean_free_path_1e-16_ohm_m2": 25.8, "lowest_plasma_frequency_eV": 2.64, "highest_plasma_frequency_eV": 2.76, "resistivity_times_mean_free_path_along_best_axis_1e-16_ohm_m2": 25.0, "resistivity_times_mean_free_path_along_worst_axis_1e-16_ohm_m2": 26.5}, "structure": {"cell": {"a": 10.825, "b": 4.303, "c": 9.158}, "sites": [["Ca", "2a", 0, 0, 0], ["Ca", "2e", 0.25, 0, 0.4013], ["Ca", "2f", 0.25, 0.5, 0.0477], ["Ca", "4j", 0.0782, 0.5, 0.6891], ["Pd", "2e", 0.25, 0, 0.8156]], "relaxed_in": "r²SCAN", "starting_structure": "a calculated one from the Alexandria database"}, "ground_state": {"method": "r²SCAN", "program": "dft", "energy_above_hull_meV_per_atom": 34, "magnetic_order": "none"}, "notes_on_the_results": {"notes": ["The plasma frequency is 2.76 eV along c, 2.69 along a and 2.64 along b, with a root mean square of 2.70. On their own k-mesh, these sums have 0.79 states per eV and atom at the Fermi level.", "The resistivity times λ is 25.0 × 10⁻¹⁶ Ω m² along c, 25.9 along a and 26.5 along b, with a harmonic mean of 25.8.", "The remaining notes are on the crystal's structure and ground state.", "The crystal lies 34 meV per atom above another structure of this formula, one built by analogy with a form of Ca₅Ni, in space group Pnma."]}, "run_times": {"this_property": ["r²SCAN single point with band energies, 10 runs (12 atoms, 120 k-points): from 14 s (bands at 46 k-points) to 41 s (bands at 763 k-points) on 16 vCPUs (AMD EPYC), summing to 4.5 min.", "BoltzTraP2, band interpolation and Boltzmann transport, 5 runs (12 atoms, 10 bands): from 3 s (46 irreducible k-points) to 14 s (1,526 irreducible k-points) on 4 vCPUs (AMD EPYC), summing to 27 s.", "Together these used 73 vCPU-minutes."]}}